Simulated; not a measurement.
{"formula": "C16H18N2Zn", "space_group": "P-1", "property": "refractive index and optical absorption", "method": {"name": "r²SCAN+rVV10 by independent particles, moved to HSE06's gap, without excitons, local fields, phonons or spin–orbit coupling", "program": "dft", "known_error": "In our tests on three crystals of molecules or rare-gas atoms the refractive index was 6 to 9% too high, partly because their relaxed cells are denser than the measured ones."}, "notes": ["Local fields, which are strong in a molecule or a molecular ion, would lower the index most along its bonds, and can halve the birefringence.", "The onsets rest on HSE06's gap, which is too narrow in such crystals, and leave out excitons, which lower a real edge and so take back much of that error, or reverse it. In our two tests, that gap lay 0.3 and 0.4 eV above the measured edge of absorption.", "Coordinates of k are in the reciprocal axes of the conventional cell."], "caution": "The crystal's structure or ground state is in some doubt; see the notes after the results.", "structure": {"cell": {"a": 7.476, "b": 9.837, "c": 10.647, "alpha": 67.44, "beta": 74.76, "gamma": 77.86}, "sites": [["N", "2i", 0.1503, 0.2311, 0.0186], ["N", "2i", 0.246, 0.4279, 0.7684], ["H", "2i", 0.0075, 0.074, 0.3624], ["H", "2i", 0.044, 0.0337, 0.1408], ["H", "2i", 0.1093, 0.304, 0.3567], ["H", "2i", 0.1408, 0.6966, 0.3868], ["H", "2i", 0.1204, 0.1457, 0.5916], ["H", "2i", 0.1437, 0.534, 0.3564], ["H", "2i", 0.2264, 0.4894, 0.1282], ["H", "2i", 0.2377, 0.8617, 0.9628], ["H", "2i", 0.2824, 0.4821, 0.5577], ["H", "2i", 0.351, 0.6203, 0.3007], ["H", "2i", 0.3625, 0.6145, 0.9362], ["H", "2i", 0.3543, 0.0528, 0.5398], ["H", "2i", 0.4187, 0.7754, 0.0685], ["H", "2i", 0.4234, 0.7141, 0.499], ["H", "2i", 0.4079, 0.9934, 0.3395], ["H", "2i", 0.4159, 0.8627, 0.2598], ["H", "2i", 0.4627, 0.7798, 0.6945], ["H", "2i", 0.5098, 0.9658, 0.8418], ["Zn", "2i", 0.1323, 0.2284, 0.8258], ["C", "2i", 0.0648, 0.1559, 0.2656], ["C", "2i", 0.0829, 0.1335, 0.1417], ["C", "2i", 0.1201, 0.2837, 0.2617], ["C", "2i", 0.1396, 0.7335, 0.1744], ["C", "2i", 0.1886, 0.3863, 0.1343], ["C", "2i", 0.2015, 0.357, 0.0139], ["C", "2i", 0.1987, 0.6415, 0.31], ["C", "2i", 0.2675, 0.4616, 0.8742], ["C", "2i", 0.2607, 0.1042, 0.6118], ["C", "2i", 0.2707, 0.792, 0.0636], ["C", "2i", 0.3013, 0.5168, 0.6381], ["C", "2i", 0.3135, 0.1143, 0.7187], ["C", "2i", 0.3468, 0.5877, 0.8504], ["C", "2i", 0.3795, 0.6449, 0.6061], ["C", "2i", 0.4024, 0.6805, 0.7149], ["C", "2i", 0.5091, 0.053, 0.7399]], "relaxed_in": "r²SCAN+rVV10", "starting_structure": "a measured one from the Crystallography Open Database"}, "values": {"refractive_index_at_long_wavelengths": 1.82, "electronic_permittivity": 3.32, "refractive_index_at_589_nm": 1.92, "refractive_index_at_589_nm_by_polarisation": {"at 38° from a": 1.65, "at 29° from b": 2.02, "at 13° from c": 2.06}, "birefringence_at_long_wavelengths": 0.349, "birefringence_at_589_nm": 0.418, "abbe_number": null, "onset_of_direct_absorption_at_1_per_μm_eV": 2.64, "onset_above_band_gap_eV": 0.05, "onset_of_direct_absorption_at_10_per_μm_eV": 2.67, "direct_absorption_at_589_nm_per_μm": 0, "efficiency_of_an_ideal_solar_cell_0.5_μm_thick_by_direct_absorption_percent": 8.6}, "ground_state": {"method": "r²SCAN+rVV10", "program": "dft", "energy_above_hull_meV_per_atom": 215, "magnetic_order": "none"}, "notes_on_the_results": {"notes": ["Every transition is moved up by 0.83 eV, which makes the least direct gap 2.64 eV, as in HSE06. The band gap in HSE06 is 2.59 eV, and without phonons nothing is absorbed between the two.", "The transition across r²SCAN+rVV10's least direct gap, at the zone-boundary point k = (0.5, 0, 0), is weak: its Kane energy 2|p|²/m is 0.20 eV, as a mean over polarisations. The first transition at that point whose mean Kane energy is 1 eV or more lies 1.72 eV higher. But absorption is strong just above that gap, so the transition across the least direct gap doesn't describe the edge.", "Some polarisation reaches 1 per μm at 2.64 eV, and at 2.83 eV all of them do, a spread of 0.19 eV. The first polarisation lies at 29° from b and the last at 50° from c, 85° apart.", "Up to 10 eV, the mean ε₂, smoothed by 0.1 eV, has 6 peaks, of which the lowest in energy and the most prominent are 1.1 at 2.8 eV, 4.8 at 4.6 eV, 2.1 at 5.7 eV and 4.7 at 6.5 eV.", "The mean index rises by 0.1807 from 656 to 486 nm, for an Abbe number of 5.1, which doesn't count, since the crystal absorbs at or near those wavelengths.", "Sunlight (AM1.5G) offers 5.2 mA/cm² above the band gap of 2.59 eV, of which a film 500 nm thick on a mirror, with no reflection at its front, absorbs 4.1 by direct transitions. With only the radiative loss of a perfect absorber with that gap, a film's efficiency would be 8.6%.", "The remaining notes are on the crystal's structure and ground state.", "Its volume ends 7% smaller than in the measured structure from which it began. The calculation leaves out thermal and zero-point expansion.", "In our tests on crystals of molecules, so narrow a gap in r²SCAN+rVV10 was typically 25 to 40% narrower than HSE06's, which may itself be too narrow."]}, "run_times": {"this_property": ["HSE06 single point with band energies (74 atoms, 12 k-points, bands at 6 k-points): 55 s on 32 vCPUs (Intel Xeon).", "r²SCAN+rVV10 single point with independent-particle optics (74 atoms, 36 k-points, 276 bands, k·p interpolation between the k-points): 45 s on 16 vCPUs (AMD EPYC).", "r²SCAN+rVV10 single point with independent-particle optics (74 atoms, 36 k-points, 1 k-point for the optics, 95 empty bands): 48 s on 16 vCPUs (Intel Xeon).", "Together these used 54 vCPU-minutes."]}}